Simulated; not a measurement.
{"step": "Rh(acac)(cod)* → Rh(cyclo[CH2CH2CHCHCH2CHCHCH])(acac)* + H*", "covered_by": "C2H5*, 7 in the cell, or 4.5 a nm²", "abbreviations": {"acac": "acetylacetonate, C5H7O2", "cod": "1,5-cyclooctadiene, C8H12"}, "face": "Rh(111)", "about": "Part of a network of reactions for the thermal atomic layer deposition of Rh on itself. The slab was cut from the crystal at rev-vdW-DF2's lattice (a = 3.811 Å), and is 6.6 Å thick, with its lowest 50% of atoms held. In rev-vdW-DF2's tests of this slab with Cl, CO and an adatom, a finer k-mesh than the energies' moved an energy of adsorption by up to 0.01 eV (0.6%), a wider cell (where the site was the same) by 0.04 eV (2.1%), and more held layers by 0.06 eV (3.0%), where the percentages are of those energies' mean size. The clean slab has no moment in rev-vdW-DF2, but r²SCAN+rVV10 has a magnetic state that is 3 meV an atom lower, which isn't used.", "method": "Plane-wave PAW DFT in our DFT code. rev-vdW-DF2 made the structures and vibrations, from starts that learned potentials proposed, and r²SCAN+rVV10, optB88-vdW and RPBE are single points on those structures. optB88-vdW is close kin to rev-vdW-DF2, so their agreement shows little. RPBE has no dispersion, so it binds large fragments too weakly, to the slab and to each other. A star marks what is adsorbed. Energies are electronic, with no zero-point energy unless they say so. PET-MAD ran with D3 dispersion. The slab is Rh100, with its lowest 50 atoms held, in a cell of 1.57 nm² by 27.5 Å, with a dipole correction. Its k-mesh is 2×2 shifted for structures and 3×3 for energies, which are extrapolated from a Gaussian smearing of 0.2 eV. Each energy had a search for lower electronic states. rev-vdW-DF2's also tested for a magnet, and the other methods have spin only where it found one. In a bond or a structure the slab's atoms are marked (s) and the layer's (l), and z is from the slab's highest atom under the layer alone. Atoms count as bonded within 1.22 times the sum of their covalent radii plus 0.1 Å, and hollows of different stacking aren't told apart. Wavenumbers are with the slab held still, so by the reduced mass the stretch of a bond to one of its atoms is too low, by up to about half where that atom is much the lighter. The layer is held still too, so the stretch of a heavy atom's bond to one of its light atoms can be several times too low. The layer's copies are spectators, and whatever the equation names is added to them. Every structure has that same count, which stay whole on the slab but are arranged anew, and its energy is taken against the layer alone, as its own search arranged it, which needn't be the lowest way. What is added can squeeze the spectators into the rest of a small cell, which can cost more than on a wide face at this coverage. Only a metal atom that is added, bare or in a complex, may bond to spectators, and not if one of its ligands is their like. Any other bond to one counts as another species, and so as another step. Whether such a layer would form, or last at a process's temperature, isn't tested here. Each reactant and product is at its lowest found, in a cell of its own with the whole layer. But Rh(acac)(cod)* was sought by landing the free molecule, so a lower form may lie behind a barrier. A path may pass through such a form, and the values still count from the given one.", "the_layer_alone_in_rev-vdW-DF2": {"copies_by_their_bonds": {"C to 1 Rh": 7}}, "search": "The learned potential PET-MAD began 18 scans and 40 guesses with the bonds half made, tried tops in 64 further arrangements of the spectators, and refined the lowest. DFT tried 3 of its lowest paths, and a lower one may exist. Moves between sites, of the spectators too, are taken to be faster than the step.", "known_errors": ["Against 15 barriers of small molecules on Ru, Rh, Ir and NiAl, derived from measurements (three are those of functionals that match molecular beams, one of them RPBE), the mean absolute error was 0.41 eV (46% of the mean size) in rev-vdW-DF2, 0.50 (55%) in r²SCAN+rVV10, 0.35 (39%) in optB88-vdW and 0.16 (18%) in RPBE. On average rev-vdW-DF2 put the 7 from the gas 0.56 eV (77%) too low, the 5 splittings on the surface 0.29 eV (31%) too low and the 3 recombinations 0.28 eV (22%) too high. In rev-vdW-DF2, 29 differences between them of over 0.2 eV (0.87 on average) were 58% off, and 86% had the right sign. So rev-vdW-DF2 missed our pass mark (0.2 eV and 25%, with differences under 50% off and 85% right in sign). RPBE met it. Trends between faces are barely tested. No measured case had a halogen, a precursor or a large ligand, or was on Mo or a silicide.", "In all 26 whole reactions that were checked against tabulated enthalpies (of metal halides, carbonyls and RuO₄), all four methods put the way from the gaseous precursor to the film too far uphill, by a mean 1.6 to 1.9 eV a molecule (47% to 57% of the mean size). Their spread doesn't show this error, and how it's shared among the steps is unknown.", "That check is of clean faces. Among spectators only two values were checked, water's binding among O on Ru and CO's barrier to burning among O on Rh (with 0.44 of a layer, against the measured 0.5), and the mean absolute error was 0.18 eV (20% of the mean size) in rev-vdW-DF2, 0.33 (37%) in r²SCAN+rVV10, 0.18 (21%) in optB88-vdW and 0.27 (30%) in RPBE. These are too few for a pass.", "A lower arrangement may exist. A fragment that is no step's reactant has seldom had such a start.", "Of 161 random states and tops on covered faces, a search twice as long from another seed found one lower by over 0.1 eV for 29 (18%), by 1.12 eV at most, and only a higher one for 25. It found one for 1 of the 2 that had none.", "In 14 random cases with no spin in the narrower cells, VASP's r²SCAN+rVV10 gave the saddles' heights over their two ends within 0.008 eV of this program's on average (1.0% of their mean size), and 0.04 eV at worst."], "outcome": "The top is a saddle that was converged on DFT's forces, with a negative curvature along its mode. DFT relaxations from its two sides gave the structures before and after it. Those could stop at 0.05 eV/Å, so either may be a shelf and no true minimum.", "top_above_the_reactants_eV": {"covered": {"rev-vdW-DF2": 0.85, "r²SCAN+rVV10": 0.79, "optB88-vdW": 0.97, "RPBE": 1.44, "range": "0.65 eV, 64% of their mean size (0.18 eV without RPBE)"}, "clean": {"rev-vdW-DF2": 0.74, "r²SCAN+rVV10": 0.71, "optB88-vdW": 0.89, "RPBE": 1.06}}, "top_above_the_free_molecule_eV": {"covered": {"rev-vdW-DF2": 0.08, "r²SCAN+rVV10": -0.23, "optB88-vdW": -0.11, "RPBE": 2.77, "range": "3.00 eV, 376% of their mean size (0.31 eV without RPBE)", "signs": "differ"}, "clean": {"rev-vdW-DF2": -1.95, "r²SCAN+rVV10": -2.67, "optB88-vdW": -1.85, "RPBE": 1.56}}, "rise_of_the_top_from_the_clean_face_eV": {"rev-vdW-DF2": 2.02, "r²SCAN+rVV10": 2.43, "optB88-vdW": 1.74, "RPBE": 1.21, "range": "1.22 eV, 66% of their mean size (0.69 eV without RPBE)", "signs": "agree"}, "rates": {"about": "By transition-state theory, at kT/h over the highest in free energy of the top and the two sides, with no tunnelling, diffusion or count of equivalent paths. Where two fragments meet, a constant is per site, and is to be multiplied by both coverages. The adsorbate's atoms vibrate harmonically on a rigid slab, with imaginary modes and those under 50 cm⁻¹ raised to that, which understates the entropy of what is loosely bound. They leave out the layer's own vibrations and the entropy of its arrangements. The products apart have no energy here, so no rise to them is counted.", "°C": [200, 300, 400], "forward": {"rev-vdW-DF2_zero_point_change_to_the_top_eV": -0.21, "rev-vdW-DF2_prefactor_over_the_top_at_300_°C_per_s": "2.1e+12", "log10_rate_constant_per_s": {"rev-vdW-DF2": [5.4, 6.6, 7.6], "r²SCAN+rVV10": [6.0, 7.2, 8.0], "optB88-vdW": [4.1, 5.6, 6.7], "RPBE": [-0.9, 1.4, 3.1], "range": [6.9, 5.8, 4.9], "range_without_RPBE": [1.9, 1.6, 1.3]}}, "from_the_gas": {"about": "Of an ideal gas that is trapped at every collision, and then either leaves or takes this step, on 15 sites a nm². It assumes a free way to where the path begins, which may be a ready hole in the layer, so the real chance may be orders of magnitude lower.", "collisions_per_site_and_s_at_10_Pa": [4600.0, 4200.0, 3800.0], "log10_chance_per_collision_if_the_way_in_is_free": {"rev-vdW-DF2": [-5.2, -5.2, -5.1], "r²SCAN+rVV10": [-1.9, -2.5, -2.8], "optB88-vdW": [-3.2, -3.6, -3.8], "RPBE": [-33.9, -28.9, -25.4], "range": [32.0, 26.4, 22.6], "range_without_RPBE": [3.3, 2.7, 2.3]}}}, "in_rev-vdW-DF2": {"apart": {"Rh(acac)(cod)*": "no bond to the slab"}, "along_the_path": {"before": {"eV_against_the_top_on_the_structures_mesh": -0.86, "parting_C33–H35_Å": 1.11, "bonded": "no bond to the slab"}, "top": {"eV_against_the_top_on_the_structures_mesh": 0.0, "parting_C33–H35_Å": 1.59, "bonded": "C to 1 Rh; H to 2 Rh"}, "after": {"eV_against_the_top_on_the_structures_mesh": -0.5, "parting_C33–H35_Å": 2.56, "bonded": "H to 1 Rh; C to 1 Rh; H to 3 Rh"}}, "at_the_top": {"bonds_to_the_slab_Å": {"C33–Rh(s)": [2.33], "H35–Rh(s)": [1.66, 1.98]}, "own_bonds_Å": {"C2–C6": 1.51, "Rh1–O7": 2.05, "C6–O7": 1.28, "C6–C8": 1.41, "C8–C10": 1.41, "C10–C11": 1.51, "Rh1–O15": 2.05, "C10–O15": 1.28, "Rh1–C16": 2.11, "Rh1–C18": 2.1, "C16–C18": 1.42, "C18–C20": 1.51, "C20–C23": 1.54, "Rh1–C26": 2.12, "C23–C26": 1.52, "Rh1–C28": 2.1, "C26–C28": 1.41, "C28–C30": 1.51, "C16–C33": 1.52, "C30–C33": 1.52}, "bader_charge_e": -0.01, "bader_charges_e": {"Rh1": 0.69, "C2": 0.01, "C6": 0.76, "O7": -1.1, "C8": -0.07, "C10": 0.76, "C11": 0.02, "O15": -1.1, "C16": -0.08, "C18": -0.07, "C20": 0.05, "C23": 0.05, "C26": -0.07, "C28": -0.07, "C30": 0.03, "C33": -0.1}, "work_function_eV": {"the_layer_alone": 4.4, "with_it": 4.0}, "wavenumbers_cm-1": "854i 29 38 40 56 67 80 84 101 116 121 136 148 171 176 198 210 256 270 280 293 343 362 411 424 424 437 479 492 505 535 549 588 606 649 670 686 733 763 774 794 822 846 850 870 899 923 931 946 963 967 982 1001 1009 1010 1014 1015 1044 1078 1152 1160 1175 1191 1198 1225 1232 1252 1260 1286 1311 1326 1343 1343 1344 1344 1389 1414 1417 1420 1428 1439 1444 1445 1456 1511 1537 1687 2541 2844 2893 2942 2942 2945 2952 2964 2979 2995 3004 3009 3015 3016 3030 3048 3050 3105", "to_the_nearest_spectators_Å": ["H34–H(l) 1.95", "H17–H(l) 2.14", "H32–H(l) 2.22"], "structure_Å": "Rh1 0.00 0.00 4.79; C2 3.45 -2.45 5.72; H3 2.89 -3.33 6.06; H4 3.80 -2.67 4.69; H5 4.33 -2.29 6.36; C6 2.55 -1.25 5.67; O7 1.43 -1.44 5.08; C8 2.99 -0.04 6.23; H9 3.98 -0.05 6.69; C10 2.32 1.20 6.20; C11 3.01 2.42 6.75; H12 3.89 2.17 7.35; H13 2.30 3.01 7.35; H14 3.33 3.05 5.90; O15 1.15 1.41 5.72; C16 -0.94 -1.14 3.28; H17 -0.16 -1.77 2.84; C18 -1.41 -1.54 4.55; H19 -0.96 -2.45 4.96; C20 -2.73 -1.15 5.18; H21 -2.68 -1.40 6.25; H22 -3.56 -1.76 4.76; C23 -3.03 0.35 5.02; H24 -3.72 0.68 5.81; H25 -3.55 0.54 4.07; C26 -1.75 1.17 5.08; H27 -1.58 1.75 6.00; C28 -1.06 1.58 3.92; H29 -0.42 2.47 3.99; C30 -1.51 1.22 2.52; H31 -0.69 1.61 1.85; H32 -2.42 1.79 2.23; C33 -1.73 -0.27 2.30; H34 -2.80 -0.53 2.33; H35 -0.71 -0.65 1.15; Rh(s) -1.93 -0.71 0.03; Rh(s) 0.79 -0.77 -0.15; H(l) -3.60 -2.30 2.45; H(l) 1.90 -2.12 2.41; H(l) -4.51 2.53 2.26"}}, "notes": ["Rh(acac)(cod)* is bound differently on the clean face (Rh to 2 Rh; C to 1 Rh (×3); O to 1 Rh (×2)), so the two faces' values are of unlike states.", "The two faces' tops are bound in unlike ways, so their difference includes a change of path.", "In RPBE the reactant lies above the free molecule at this structure, so barriers and rates from that state mean little there."], "doubts": ["The barrier to getting through the layer from the gas has no estimate here, and may be what limits this step."], "run_times": ["a search for a fragment's layers with the learned potential PET-MAD (212 atoms): 8,177 s on 16 vCPUs (AMD EPYC).", "anneals by molecular dynamics, and relaxations with a learned potential, and not DFT (149 atoms): 92 s on one shared H100.", "relaxations with a learned potential, and not DFT (149 atoms): 2 s on one shared H100.", "rev-vdW-DF2 relaxation of a slab in our DFT code, 4 runs (149 atoms): 174 to 1,814 s each on 16 vCPUs (AMD EPYC, Intel Xeon).", "rev-vdW-DF2 single point on a slab in our DFT code, with a search for lower electronic states, 3 runs (149 atoms): 294 to 2,530 s each on 16 vCPUs (Intel Xeon).", "a search for a fragment's poses with the learned potential PET-MAD (135 atoms): 2,110 s on 16 vCPUs (AMD EPYC).", "a search for a step's saddles with the learned potential PET-MAD, 2 runs (135 to 184 atoms): 2,109 to 2,747 s each on 16 vCPUs (AMD EPYC, Intel Xeon).", "a search for a fragment's poses among spectators with the learned potential PET-MAD (184 atoms): 2,423 s on 16 vCPUs (Intel Xeon).", "rev-vdW-DF2 search for a saddle and its ends in our DFT code, with the learned potential PET-MAD choosing the steps (184 atoms): 3,989 s on 16 vCPUs (Intel Xeon).", "r²SCAN+rVV10 single point on a slab in our DFT code, with a search for lower electronic states, 2 runs (149 to 184 atoms): 924 to 1,094 s each on 16 vCPUs (Intel Xeon).", "optB88-vdW single point on a slab in our DFT code, with a search for lower electronic states, 2 runs (149 to 184 atoms): 115 to 210 s each on 16 vCPUs (AMD EPYC, Intel Xeon).", "RPBE single point on a slab in our DFT code, with a search for lower electronic states, 2 runs (149 to 184 atoms): 183 to 194 s each on 16 vCPUs (AMD EPYC, Intel Xeon).", "a run of our DFT code that needed more memory (184 atoms): 899 s on 16 vCPUs (Intel Xeon).", "rev-vdW-DF2 single point on a slab in our DFT code, with a search for lower electronic states (184 atoms): 534 s on 32 vCPUs (AMD EPYC).", "rev-vdW-DF2 force constants of an adsorbate by finite differences in our DFT code, 6 runs (184 atoms): 1,685 to 3,097 s each on 16 vCPUs (AMD EPYC, Intel Xeon)."]}